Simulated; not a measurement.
{"formula": "BaIn2Sb2", "space_group": "P6_3/mmc", "property": "Bader charges", "method": {"name": "r²SCAN+rVV10, with Bader's analysis of the density", "program": "our DFT code", "known_error": "In our tests on over 100 crystals, our DFT code's and VASP's mean charges of an element differed by 0.01 e in the median, and by about 0.3 e at most, in perchlorates, where our DFT code's match a calculation with all the electrons."}, "notes": ["A Bader charge is not an oxidation state: in a salt it's usually smaller, and in an alloy it also counts how the atoms share the space.", "Our own script averages the atoms' charges, and gives any maximum of the density on a bond between two like atoms of a non-metal or metalloid to those atoms.", "Electrons between the atoms, as in an electride, count as an atom's unless the density has a maximum there.", "The values leave out spin–orbit coupling.", "The remaining notes are on the crystal's structure and ground state.", "The ground state's two gaps alone don't show whether spin–orbit coupling has inverted the bands."], "caution": "The crystal's structure or ground state is in some doubt; see the notes after the results.", "values": {"mean_charges_e": {"Ba": 1.29, "In": 0.38, "Sb": -1.03}, "mean_basin_volumes_Å3": {"Ba": 29.4, "In": 30.1, "Sb": 43.5}}, "structure": {"cell": {"a": 4.61, "c": 19.187}, "sites": [["Ba", "2a", 0, 0, 0], ["In", "4f", "1/3", "2/3", 0.1773], ["Sb", "4f", "1/3", "2/3", 0.6172]], "relaxed_in": "r²SCAN+rVV10", "starting_structure": "a calculated one, made by putting other elements into a structure from the Materials Project or the Crystallography Open Database and relaxing it with the learned potential PET-OMat"}, "ground_state": {"method": "r²SCAN+rVV10", "program": "our DFT code", "energy_above_hull_meV_per_atom": 0, "magnetic_order": "none"}, "notes_on_the_results": {"notes": ["The remaining notes are on the crystal's structure and ground state.", "The ground state's bands, in r²SCAN+rVV10, touch or overlap only slightly, and that functional can close a real gap."]}, "run_times": {"this_property": ["Our DFT code, r²SCAN+rVV10 single point with Bader charges (10 atoms, 128 k-points): 23 s on 4 vCPUs (AMD EPYC)."]}}